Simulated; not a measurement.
{"formula": "MgSiAsP", "space_group": "Cc", "property": "point defect", "of": {"defect": "Si on Mg's site"}, "method": {"name": "HSE06 supercell at one k-point, with the atoms held where r²SCAN left them after a search in PBEsol, and corrected for its size", "program": "VASP 6.6.1, with our DFT code for the band gap and the permittivities, and pydefect 0.10.1 for the correction", "known_error": "This sort of defect wasn't checked systematically, but donors' levels deeper than 0.1 eV were 0.3 eV from measured ones on average, and anion vacancies' 0.5 eV."}, "notes": ["Charges from +2 to −2 were calculated, in a supercell of 48 atoms whose images lie 10.5 Å apart. There, at one mean-value k-point, away from Γ, VASP relaxed 17 defect structures with PBEsol, and then, with r²SCAN, the best at each charge that the defect held. A relaxation stops, often at its first step in the second functional, once it is predicted to gain under 4 meV more in the first or 8 meV in the second, and that gain is counted. One that runs out of steps may have up to 50 meV left. The size correction (after Kumagai and Oba) uses a static permittivity of 10.4 to 10.7 by axis.", "Only the nearest neighbours are listed, so longer bonds may be left out.", "The remaining notes are on the crystal's structure and ground state.", "The gap in r²SCAN is typically 20 to 30% too narrow, by our tests."], "caution": "Some of these results are doubtful; see the notes after them.", "structure": {"cell": {"a": 8.232, "b": 8.232, "c": 6.594, "beta": 127.78}, "sites": [["Mg", "4a", 0, 0.1317, 0], ["Si", "4a", 0.0118, 0.3802, 0.4996], ["As", "4a", 0.1519, 0.1429, 0.7494], ["P", "4a", 0.1127, 0.3969, 0.2502]], "relaxed_in": "r²SCAN", "starting_structure": "a calculated one from the Open Quantum Materials Database"}, "values": {"host_band_gap_eV": 1.86, "stable_charges": [2, 1, 0], "transition_levels": [{"charges": "+2/+1", "above_valence_band_eV": 1.29, "below_conduction_band_eV": 0.58}, {"charges": "+1/0", "above_valence_band_eV": 1.52, "below_conduction_band_eV": 0.35}]}, "ground_state": {"method": "r²SCAN", "program": "our DFT code", "energy_above_hull_meV_per_atom": 2, "magnetic_order": "none"}, "notes_on_the_results": {"notes": ["VASP then ran HSE06 on four of the defect's structures and on the perfect cell, with the atoms held. Those are the states that were stable in r²SCAN or might become so, and the hybrid hasn't tested any other charge. The valence-band top is the perfect cell's highest level, moved by r²SCAN's step from its k-point to the true top, and the gap of 1.9 eV is HSE06's by our DFT code.", "As the Fermi level rises through the gap, the defect's charge goes from +2 to +1, then 0. (+2/+1) lies 1.29 eV above the valence-band top and 0.58 eV below the conduction-band bottom. (+1/0) lies 1.52 eV above the valence-band top and 0.35 eV below the conduction-band bottom. No negative state was found to be stable in the gap (though the crossing (0/−1) lies only 0.35 eV inside the conduction band).", "Counting from the valence-band top, the study from r²SCAN's energies, in the same gap, has (+2/+1) at 1.22 eV; (+1/0) at 1.53 eV.", "At a charge of +2, it has 2 P at 2.36 Å and 2 As at 2.46 Å, where Mg had 2 P at 2.55 Å and 2 As at 2.62 Å. At a charge of +1, with one unpaired electron and 50% of the atoms' spin on one Si and one As, it has 2 P at 2.35 to 2.39 Å and 2 As at 2.48 to 2.52 Å, where Mg had 2 P at 2.55 Å and 2 As at 2.62 Å. At a charge of 0, it has 2 P at 2.41 to 2.46 Å and 2 As at 2.53 to 2.57 Å, where Mg had 2 P at 2.55 Å and 2 As at 2.62 Å, and lies 0.4 Å off the site.", "The charge +1 is stable by only 0.11 eV, which is within this method's error, so it may not be stable at all."]}, "run_times": {"this_property": ["Our DFT code, r²SCAN single point (8 atoms, 60 k-points): 7 s on 4 vCPUs (AMD EPYC).", "Our DFT code, HSE06 single point with band energies (8 atoms, 60 k-points, bands at 4 k-points): 65 s on 16 vCPUs (AMD EPYC).", "Our DFT code, r²SCAN single point with band energies (8 atoms, 5×5×5 k-mesh, bands at 4 k-points): 13 s on 4 vCPUs (AMD EPYC).", "Our DFT code, r²SCAN DFPT Γ-point phonons, permittivity and Born charges with their ground state (8 atoms, 80 k-points, further k-points of its own for the field's response): 46 s on 16 vCPUs (AMD EPYC).", "pydefect, finite-size charge corrections, 19 runs: 1 to 3 s each on 4 vCPUs (AMD EPYC), summing to 47 s.", "Its runs, timed or not, include those on the perfect crystal, and the semilocal search for the defect's structures."]}}